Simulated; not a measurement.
{"formula": "Ti6Rh5Pd", "space_group": "Immm", "property": "orbital make-up of the electronic states", "method": {"name": "r²SCAN, with Löwdin's projections of the states", "program": "our DFT code", "known_error": "In our tests on 61 crystals, our DFT code and VASP agreed within 0.05 eV on a centre and 1 point on a share nine times in ten, but another choice of orbitals often changes a share by 10 to 60% of itself, and typically moves a centre by 0.1 eV, or by 0.3 for an early metal's d and 0.7 for a metal's p."}, "notes": ["Our DFT code projects the states on free atoms' orbitals, made orthogonal by Löwdin's method, and our own script averages over energy, so counts and shares are approximate.", "A shell's centre is the mean energy of the middle 80% of its filled states, over all its element's atoms, and its marks are the means around their 10% and 90% points. Its count includes its share of the bonds, so a formally empty shell has one too.", "Energies are from the Fermi level, and states are counted down to −12 eV, or −17 for Ti 3d. A shell may have gaps between its marks, so its centre is a mean and needn't be a level. Weight in a distant band can pull a mark far out, and the centre too.", "Densities of states are of both spins, and are converged to about 5%, except beside narrow peaks and in dips. Those at the Fermi level are averaged over about 0.1 eV, so beside a steep edge they take in its tail.", "The rest of the states lies in shells that aren't named, such as most elements' outer s, or in no orbital, as between the atoms. Most metals' empty p shells aren't projected on, so their neighbours' counts and shares take in part of that weight."], "caution": "The crystal's structure or ground state is in some doubt; see the notes after the results.", "structure": {"cell": {"a": 4.139, "b": 6.946, "c": 12.395}, "sites": [["Ti", "4g", 0, 0.2421, 0], ["Ti", "8l", 0, 0.2533, 0.3317], ["Rh", "2b", 0, 0.5, 0.5], ["Rh", "4i", 0, 0, 0.1691], ["Rh", "4j", 0.5, 0, 0.3373], ["Pd", "2c", 0.5, 0.5, 0]], "relaxed_in": "r²SCAN", "starting_structure": "a calculated one from the Alexandria database"}, "values": {"filled_shells": {"Ti 3d": {"electrons_per_atom": 2.8, "centre_eV": -2.37, "lower_mark_eV": -4.7, "upper_mark_eV": -0.2}, "Rh 4d": {"electrons_per_atom": 8.3, "centre_eV": -3.33, "lower_mark_eV": -4.8, "upper_mark_eV": -1.7}, "Pd 4d": {"electrons_per_atom": 9.2, "centre_eV": -4.08, "lower_mark_eV": -5.1, "upper_mark_eV": -2.3}}, "states_at_the_fermi_level_per_eV_per_atom": 0.97, "mean_states_per_eV_per_atom_in_ranges_from_the_fermi_level": {"−1.5 to 0 eV": 0.62, "−0.3 to 0 eV": 0.96, "0 to 0.3 eV": 0.96, "0 to 1.5 eV": 1.33}, "shares_at_the_fermi_level_percent": {"Ti 3d": 66, "Rh 4d": 19, "Pd 4d": 3, "the rest": 12}, "states_at_the_fermi_level_per_eV_per_atom_of_its_element": {"Ti 3d": 1.29, "Rh 4d": 0.43, "Pd 4d": 0.37}}, "ground_state": {"method": "r²SCAN", "program": "our DFT code", "energy_above_hull_meV_per_atom": 34, "magnetic_order": "antiferromagnetic"}, "notes_on_the_results": {"notes": ["Within 1.5 eV of the Fermi level the density of states, per eV and atom and averaged over about 0.1 eV, is highest (1.71) at +1.45 eV. Within 1.5 eV of the Fermi level it is lowest (0.43) at −1.35 eV.", "The remaining notes are on the crystal's structure and ground state.", "Only some starts reach its moments, and DFT often gives such a metal moments that the real one lacks, so this one's may not be real."]}, "run_times": {"this_property": ["Our DFT code, r²SCAN single point with density of states (24 atoms, 135 k-points, 960-point k-mesh for the density of states, spin-polarised): 3.6 min on 16 vCPUs (AMD EPYC)."]}}